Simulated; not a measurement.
{"formula": "MgCdTeSe", "space_group": "R3m", "property": "point defect", "of": {"defect": "interstitial H"}, "method": {"name": "r²SCAN+rVV10 supercell at one k-point, searched from several starting structures in PBEsol, corrected for its size, and set against HSE06's band edges", "program": "VASP 6.6.1, with our DFT code for the band edges and the permittivity, and pydefect 0.10.1 for the correction", "known_error": "Hydrogen's levels were 0.07 eV from measured ones on average in eight semiconductors; formation energies were 0.5 eV off for Schottky and Frenkel pairs, nearly all in halides, and a like calculation of neutral oxygen vacancies was 0.8 eV off."}, "notes": ["Charges from +1 to −1 were calculated, in a supercell of 48 atoms whose images lie 11.7 Å apart. There, at one mean-value k-point, away from Γ, VASP relaxed eleven defect structures with PBEsol, and then, with r²SCAN+rVV10, the best at each charge that the defect held. A relaxation stops, often at its first step in the second functional, once it is predicted to gain under 4 meV more in the first or 8 meV in the second, and that gain is counted. One that runs out of steps may have up to 50 meV left. The size correction (after Kumagai and Oba) uses a static permittivity of 8.5.", "H₂ is taken as no richer than at 1000 K and 1 bar, and all else is at 0 K.", "Only its likeliest places were calculated, so a lower one may have been missed. Only the nearest neighbours are listed, so longer bonds may be left out.", "The remaining notes are on the crystal's structure and ground state.", "The gap in r²SCAN+rVV10 is typically 20 to 30% too narrow, by our tests.", "With spin–orbit coupling a gap in r²SCAN+rVV10 is usually too narrow, so it needn't be nearer the real one than the gap without."], "caution": "Some of these results are doubtful; see the notes after them.", "values": {"host_band_gap_eV": 1.83, "stable_charges": [1, -1], "transition_levels": [{"charges": "+1/-1", "above_valence_band_eV": 0.79, "below_conduction_band_eV": 1.04}], "formation_energy_with_fermi_level_at_valence_band_top_eV": {"+1": 1.22, "-1": 2.8}, "formation_energy_with_fermi_level_in_mid_gap_eV": 1.88, "growth_for_these_energies": {"favours_the_defect": "most", "chemical_potentials_from_elements_at_0_K_eV": {"H": -0.71}, "in_equilibrium_with": ["H₂ gas at 1000 K and 1 bar"]}}, "structure": {"cell": {"a": 4.409, "c": 21.656}, "sites": [["Mg", "3a", 0, 0, 0], ["Cd", "3a", 0, 0, 0.4864], ["Te", "3a", 0, 0, 0.8709], ["Se", "3a", 0, 0, 0.364]], "relaxed_in": "r²SCAN+rVV10", "starting_structure": "a calculated one from the Alexandria database"}, "ground_state": {"method": "r²SCAN+rVV10", "program": "our DFT code", "energy_above_hull_meV_per_atom": 72, "magnetic_order": "none"}, "notes_on_the_results": {"notes": ["Aligned by the mean electrostatic potential, HSE06's valence-band top lies 0.24 eV below r²SCAN+rVV10's, and its conduction-band bottom 0.10 eV above r²SCAN+rVV10's, whose gap is 1.48 eV with the supercell's settings. These values leave out spin–orbit coupling, which narrows the ground state's gap by 0.26 eV. Unless it is said below, a deep level stays put while those edges move, so its depth changes by that edge's shift.", "The level (+1/−1) takes more than one electron at once (negative U), and there the charge 0 lies 0.51 eV higher with its hole self-trapped (and its self-interaction taken out).", "At a charge of +1, it has 1 Se at 1.49 Å, and one Cd atom has moved 1.0 Å away from it. At a charge of −1, it has 3 Mg at 2.03 to 2.06 Å.", "These further numbers aren't settled. The distortion that traps the hole costs 0.92 eV, so that its light would peak at 0.63 eV.", "With the Fermi level at the valence-band top, the formation energy is 2.52 eV at a charge of 0. By these runs that charge is never stable."]}, "run_times": {"this_property": ["Our DFT code, r²SCAN single point, 2 runs (4 atoms): 7 s (108 k-points) and 10 s (338 k-points) on 4 vCPUs (AMD EPYC).", "Our DFT code, r²SCAN single point with band energies, 2 runs (4 atoms, 108 k-points): 6 s (bands at 3 k-points) and 11 s (bands at 68 k-points) on 4 vCPUs (AMD EPYC).", "Our DFT code, HSE06 single point (4 atoms, 108 k-points): 18 s on 16 vCPUs (AMD EPYC).", "Our DFT code, r²SCAN single point with band energies (4 atoms, 196 k-points, bands at 4 k-points): 11 s on 4 vCPUs (Intel Xeon Platinum 8124M).", "Our DFT code, r²SCAN DFPT Γ-point phonons, permittivity and Born charges with their ground state (4 atoms, 108 k-points, 256-point k-mesh for the density and further k-points of its own for the field's response): 78 s on 4 vCPUs (Intel Xeon 6975P-C).", "pydefect, finite-size charge corrections, 14 runs: 2 to 3 s each on 4 vCPUs, summing to 29 s.", "Its runs, timed or not, include those on the perfect crystal, and any on an element, but not those behind its hull of competing phases."]}}